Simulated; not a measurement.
{"property": "core-level binding energies and their shifts (XPS)", "surface": "amorphous Al₂O₃ with 7.2 OH per nm²", "species": "Mo(C6H6)2 (bis(benzene)molybdenum), adsorbed whole. No atom of it is within bonding distance of the surface, and it has no ordinary hydrogen bond.", "structure_from": "r²SCAN+rVV10 in our DFT code relaxed it, after a search with a learned potential. It's the lowest structure found in which the adsorbate stays whole, and its reactions, which may lead lower, weren't searched for. In that functional it lies at -0.93 eV from the clean slab and the free adsorbate.", "series": ["Core levels after adsorption of compounds of Mo on amorphous Al₂O₃ with 7.2 OH per nm², changing the ligands", "Core levels after adsorption of Mo(C6H6)2 on hydroxylated amorphous oxides, changing the oxide"], "slab": "The slab was cut from a glass that the learned potential PET-MAD-S 1.6 quenched from the melt, and that r²SCAN+rVV10 relaxed to zero stress. Its lower part is held, and carries three split water molecules. That potential placed the water, and annealed the slab, and r²SCAN+rVV10 then chose among several forms. Here its cell has 36 Al, 61 O, 26 H, Mo and 12 C in all, on 1.11 nm², which makes 0.90 of the added species per nm². This is one patch of 1.1 nm² of one glass, whose sites differ from each other and from other patches'. The clean face is metastable, as a rearranged form of a slab of 111 atoms lies about 1.0 eV lower in r²SCAN+rVV10.", "definition": "A binding energy is the energy that takes one electron out of that atom's core shell, with the other electrons relaxed and the nuclei held, as in the main line of an X-ray photoelectron spectrum (XPS). It counts from the clean face's vacuum level, with the substrate's own lines held where they are on the clean face, as spectra are aligned in practice. A measured spectrum counts from the sample's Fermi level, and so lies several eV lower, so it's the distances between the lines here, the substrate's included, that compare with one. A shift is this line less the other, so that a positive one is a higher binding energy. Its initial-state part is the change in the depth of the shell's Kohn–Sham level without a hole, and its final-state part is the rest, which is negative where the hole is better screened. Satellites, multiplets and vibrations are left out.", "method": "Plane-wave PAW DFT in VASP 6.6.1, in r²SCAN, HSE06 and PBEsol, all on that one structure, with a cutoff of 450 eV, real-space projectors, Gaussian smearing of 0.05 eV, the Γ point, and the Coulomb kernel cut off across the vacuum. The PAW files are Al_GW, O, H, Mo_sv and C. Each energy is the difference of two self-consistent total energies, with and without the hole (ΔSCF). The hole is spherical and has no spin, and the rest of the core is frozen. The runs have no spin. The electron leaves the slab. Our own classical correction turns the thin slab, with a hole in every cell, into a thick solid with one hole. It treats the hole as a charge in a layered dielectric (after Komsa and Pasquarello, Phys. Rev. Lett. 110, 095505, 2013), whose permittivity is the slab's own answer to a field in r²SCAN. With a hole the bands' fillings are held, with few or no empty bands, so VASP's warnings of too few bands and of their order are expected. The energy is minimised until a step gains under 3 meV, or for at most 16 steps (twice, if those still gain over 30), in PBEsol from the ground state's orbitals, and then in each other functional from the last one's. That aims at the state which grows out of the ground state, though where the hole pulls an empty level down, electrons can drift into it. Charges are Bader's, from critic2, and count the hole's own. They're only a rough guide to a shift, since a hole makes its atom's basin swell, and the border between two atoms of one element moves easily. So a species' gain of Bader electrons overstates what the hole draws from the slab, most of all where its atom is bonded to the surface. A bond here is a distance within about 0.4 Å of the sum of two covalent radii.", "scale": "", "known_errors": "Our lab check was on OH, water and small molecules on oxides, half of them on TiO₂. r²SCAN missed 14 measured shifts between two lines of one element in one sample by 0.30 eV on average, or 11% of their mean size (HSE06 by 0.31 eV and PBEsol by 0.29 eV), and by 1.1 at most, and had the right sign in 14 of the 14 of 0.2 eV or more. It missed 4 distances between lines of unlike elements by 0.34 eV on average, or 0.16% (HSE06 by 0.26 eV and PBEsol by 0.53 eV), and by 0.5 at most. That met our own marks. It had no case like this one, with such a species on this sort of substrate, so these values' errors may be larger. A transition metal's own line in a compound is less sure: r²SCAN missed 6 measured shifts of Ti, Cr, Fe and Co between gases by 0.45 eV on average, or 18% (HSE06 by 0.30 eV). The scale of Mo and Al is set in a metallic crystal, and carries over to other materials less well. On such scales r²SCAN's binding energies of gases were off from measurements by -0.1 to +0.1 eV for Sn, -1.2 to -0.3 eV for Ti, -1.1 to -0.3 eV for Cr, +0.3 to +0.4 eV for Fe and +0.2 to +0.9 eV for Co (at most 0.3%), and no other element was tested. A distance between such a line and another element's has that error too, and shifts between like compounds should be surer. On the molecules by which we chose the PAW files, r²SCAN's shifts differed on average from those of all-electron PySCF, whose whole core relaxes, by 0.17 eV for Mo (3%; 4 molecules; 0.04 eV in the final-state part alone), 0.05 eV for C (1%; 10 molecules; 0.03 eV in the final-state part alone), 0.15 eV for Al (6%; 6 molecules; 0.09 eV in the final-state part alone) and 0.03 eV for O (2%; 8 molecules; 0.05 eV in the final-state part alone). In tests on a few insulators and semiconductors, a line moved by 0.03 eV on average and 0.16 at most with the holes twice as far apart, at the same coverage (21 holes, in PBEsol); by 0.03 eV on average and 0.10 at most with a thicker slab (9 holes, in PBEsol); by 0.01 eV on average and 0.08 at most with a finer k-mesh (15 holes, in PBEsol); by 0.03 eV on average and 0.13 at most with a cutoff of 600 eV and exact projectors (9 holes, in r²SCAN). Between our thin slabs of one compound, the distance of the substrate's own lines from each other varies by up to about 0.4 eV (0.7 in SrTiO₃). No shift of a surface species from a free molecule was checked against measurements, and such a one also has the error of the face's vacuum level. The lines are for this coverage, and include the field of the species in the other cells. In three PBEsol tests outside metals, a quarter of the coverage moved a line by 0.14 to 0.37 eV, or 14 to 27% of the species' change to the vacuum level. A line also depends on its structure: bonds 0.02 Å shorter moved one molecule's Hf 4f by 0.22 eV.", "substrate": {"about": "Its own lines are of a hole on one atom near the clean slab's middle, which is only 5 Å under its outermost atoms, moved by their initial-state shifts to the mean of that element's atoms there.", "binding_energy_eV": {"Al 2p3/2": {"r²SCAN": 79.2, "HSE06": 79.16, "PBEsol": 78.93}, "O 1s": {"r²SCAN": 536.03, "HSE06": 535.99, "PBEsol": 536.04}}, "standard_deviation_of_those_atoms'_levels_in_r²SCAN_eV": {"Al": 0.38, "O": 0.44}, "electronic_permittivity_in_the_slab's_middle_in_r²SCAN": 2.8, "change_of_the_vacuum_level_from_the_clean_face's_in_r²SCAN_eV": -0.18}, "lines": [{"line": "Mo 3d5/2", "atom": "Mo1", "which_is": "Mo in Mo(C6H6)2 (which has no bond to the surface), bonded to 12 C", "atoms_like_it_with_itself": 1, "bond_lengths_ang": {"C": "2.26 to 2.30"}, "height_over_the_clean_face's_outermost_heavy_atom_ang": 1.8, "binding_energy_eV": {"r²SCAN": 231.91, "HSE06": 231.99, "PBEsol": 231.99}, "shifts": [{"from": "free Mo(C6H6)2's Mo bonded to 12 C", "eV": {"r²SCAN": -0.51, "HSE06": -0.52, "PBEsol": -0.57}, "initial-state_part_in_r²SCAN_eV": 0.21, "final-state_part_in_r²SCAN_eV": -0.72}], "in_r²SCAN": {"bader_charge_without_and_with_the_hole_e": [1.0, 0.84], "species'_gain_of_bader_electrons_with_the_hole": 0.07, "correction_for_the_hole's_images_already_included_eV": 3.24}}, {"line": "C 1s", "atom": "C2", "which_is": "C in Mo(C6H6)2 (which has no bond to the surface), bonded to H, 2 C and Mo", "atoms_like_it_with_itself": 12, "bond_lengths_ang": {"H": [1.08], "C": [1.42, 1.42], "Mo": [2.26]}, "height_over_the_clean_face's_outermost_heavy_atom_ang": 0.3, "binding_energy_eV": {"r²SCAN": 289.25, "HSE06": 289.3, "PBEsol": 289.33}, "shifts": [{"from": "free Mo(C6H6)2's C bonded to H, 2 C and Mo", "eV": {"r²SCAN": -0.7, "HSE06": -0.7, "PBEsol": -0.75}, "initial-state_part_in_r²SCAN_eV": 0.12, "final-state_part_in_r²SCAN_eV": -0.82}], "in_r²SCAN": {"bader_charge_without_and_with_the_hole_e": [-0.11, -1.28], "species'_gain_of_bader_electrons_with_the_hole": 0.07, "range_of_the_like_atoms'_initial-state_shifts_from_this_one_eV": [-0.06, 0.13], "correction_for_the_hole's_images_already_included_eV": 3.17}}], "agreement_of_the_functionals": {"shifts_whose_sign_they_agree_on": 2, "shifts_whose_sign_they_disagree_on": 0, "their_mean_span": "0.05 eV, or 9% of the shifts' mean size"}, "structure": {"about": "In Å, with z along the outward normal. The atoms with lines are numbered, and the rest of the species and the slab's nearest atoms follow.", "cell_ang": [[10.363, 0.0, 0.0], [-0.074, 10.699, 0.0], [0.0, 0.0, 26.0]], "atoms": ["Mo1 0.00 0.00 0.00", "C2 1.38 -0.98 -1.50", "C 0.15 -1.69 -1.52", "C -0.38 -2.24 -0.33", "C 0.31 -2.08 0.89", "C 1.55 -1.39 0.92", "C 2.08 -0.84 -0.27", "H 1.77 -0.53 -2.40", "H -0.40 -1.78 -2.45", "H -1.34 -2.75 -0.36", "H -0.10 -2.49 1.81", "H 2.07 -1.26 1.86", "H 3.01 -0.27 -0.24", "C -0.06 1.70 1.52", "C 0.50 2.19 0.31", "C -0.22 2.06 -0.90", "C -1.51 1.47 -0.91", "C -2.06 0.97 0.30", "C -1.34 1.08 1.51", "H 0.50 1.78 2.44", "H 1.48 2.65 0.31", "H 0.22 2.40 -1.83", "H -2.07 1.39 -1.84", "H -3.03 0.49 0.28", "H -1.76 0.69 2.43", "H -0.34 4.40 -1.70", "H -2.53 -0.84 -1.54", "O 0.39 2.94 -4.18", "O 1.98 -1.73 -4.59", "H -6.53 -1.90 -2.01", "O -0.45 0.10 -4.29", "O 2.94 1.06 -4.15", "O -3.37 -1.26 -1.73", "O -0.13 5.05 -2.38", "O -2.55 1.85 -4.53", "H -1.84 -0.40 -4.41", "H 0.74 6.48 -3.20", "Al 0.40 -1.06 -5.26", "Al 2.92 -0.31 -5.30", "O -5.86 -2.10 -2.67", "Al -0.83 1.71 -4.76", "Al -0.27 4.71 -4.12", "O -4.61 3.08 -3.12", "O 0.77 6.36 -4.17", "O -0.79 -2.22 -5.75", "Al 2.03 2.50 -4.74", "O -2.79 -0.74 -4.70", "O -4.81 0.47 -3.70"]}, "run_times": ["the ground state of a slab in VASP, in PBEsol and then r²SCAN and then HSE06, with its answer to a field (136 atoms): 893 s on 16 vCPUs (Intel Xeon).", "a core hole of a slab in VASP, in PBEsol and then r²SCAN and then HSE06, 2 runs (136 atoms): 409 to 795 s each on 16 vCPUs (Intel Xeon)."]}